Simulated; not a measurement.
{"formula": "Ba5Sn2", "space_group": "Ibam", "property": "Mössbauer parameters", "of": {"nucleus": "119Sn"}, "method": {"name": "r²SCAN", "program": "dft", "known_error": "In our tests its isomer shifts missed 27 measured ones by 0.12 mm/s on average, and its splittings were typically a quarter off, and too large for tin(II)."}, "notes": ["The parameters are for atoms at rest. Velocities are for the γ ray of 23.87 keV. The splitting has the sign of eQVzz, for the excited level's tabulated quadrupole moment Q of −132 mb (Stone, IAEA, INDC(NDS)-0833, 2021).", "The hyperfine field rests on the calculated magnetic order, leaves out its orbital and dipolar parts, and isn't given as a value. At Sb in Pd₂MnSb it was 15% too large (Phys. Rev. C 13, OSTI 7362589).", "The isomer shift is against CaSnO₃ or SnO₂, from the density at the nucleus by a straight line that is fitted to the measured shifts of 27 sites. How well it ranks similar crystals hasn't been tested.", "Spin–orbit coupling is left out, which can move the gradients at and beside Sn. In our tests it moved some heavy elements' by next to nothing, and Bi's in Bi₂Se₃ by over half.", "The gradients are those of the magnetic state, whose order, uneven filling of the orbitals or slight distortion can give a site a gradient or an asymmetry that the structure's symmetry forbids."], "caution": "The crystal's structure or ground state is in some doubt; see the notes after the results.", "values": {"sites": {"Sn": {"isomer_shift_mm_per_s": 1.9, "quadrupole_splitting_mm_per_s": 0.24, "Vzz_1e21_V_per_m2": -2.94, "asymmetry": 0.02, "Vzz_axis": "at 51° to its shortest bond (to Ba)", "contact_hyperfine_field_T": null}}}, "structure": {"cell": {"a": 9.454, "b": 17.031, "c": 7.716}, "sites": [["Ba", "4a", 0, 0, 0.25], ["Ba", "8g", 0, 0.2286, 0.25], ["Ba", "8j", 0.1517, 0.4207, 0], ["Sn", "8j", 0.2232, 0.6272, 0]], "relaxed_in": "r²SCAN", "starting_structure": "a calculated one from the Alexandria database"}, "ground_state": {"method": "r²SCAN", "program": "dft", "energy_above_hull_meV_per_atom": 61, "magnetic_order": "antiferromagnetic"}, "notes_on_the_results": {"notes": ["At Sn the calculation gives a contact hyperfine field of size 2.1 T.", "By Löwdin's projections, Sn's valence shell holds 1.41 s and 3.21 p electrons, of which the p orbital along the axis of Vzz holds 1.08 electrons, and the two across it 1.07 each on average. These counts move charge from anions to cations, so they compare only between sites with like neighbours, and to about 0.03 electron. In our tests an imbalance of under 0.2 electron followed the gradient poorly. In a few test crystals an s electron was worth about +3.6 mm/s of shift, and a p electron −0.4.", "The remaining notes are on the crystal's structure and ground state.", "Another structure of this formula, one from Alexandria in space group C2/c, lies 8 meV per atom below the crystal.", "DFT often gives a metal weak moments that the real one lacks, so this one's may not be real."]}, "run_times": {"this_property": ["r²SCAN single point with electric field gradients, 2 runs (28 atoms, spin-polarised): 1.8 min (48 k-points) and 2.9 min (80 k-points) on 16 vCPUs (Intel Xeon).", "r²SCAN single point (28 atoms, 80 k-points, spin-polarised): 3.6 min on 16 vCPUs (Intel Xeon).", "Together these used 2.2 vCPU-hours."]}}